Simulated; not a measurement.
{"formula": "CeO(SeO4)", "space_group": "C2/c", "property": "spin–orbit splittings at the band edges", "method": {"name": "r²SCAN with spin–orbit coupling", "program": "dft", "known_error": "In our tests on 11 semiconductors with no atom heavier than tellurium, r²SCAN's split-off energies were typically 5% under the measured ones (in Carrier and Wei, arXiv:cond-mat/0403409), while its gaps are usually too narrow, and its spin splittings have had only one test against measurement (Sakano et al., arXiv:1205.3005)."}, "notes": ["The bands, and so the gap, were made self-consistent with spin–orbit coupling, with no atom moved.", "The crystal has an inversion, which with time reversal keeps every level twofold, so no band's spins are split.", "Coordinates of k are in the reciprocal axes of the conventional cell.", "The remaining notes are on the crystal's structure and ground state.", "The gap in r²SCAN is typically 20 to 30% too narrow, by our tests."], "caution": "The crystal's structure or ground state is in some doubt; see the notes after the results.", "values": {"r²SCAN_gap_without_the_coupling_eV": 2.05, "r²SCAN_gap_with_the_coupling_eV": 1.94, "valence_top_at": "zone-boundary point k = (0.5, 0.5, 0)", "conduction_bottom_at": "near k = (0.78, 0, −0.06)", "valence_spin_splitting_meV": 0, "valence_spin_splitting_coefficient_α_eV_Å": 0, "conduction_spin_splitting_meV": 0, "conduction_spin_splitting_coefficient_α_eV_Å": 0}, "structure": {"cell": {"a": 8.484, "b": 8.064, "c": 8.107, "beta": 119.42}, "sites": [["Ce", "4a", 0, 0, 0], ["Se", "4e", 0, 0.3952, 0.25], ["O", "4e", 0, 0.9465, 0.25], ["O", "8f", -0.0118, 0.279, 0.077], ["O", "8f", 0.1805, 0.5118, 0.3334]], "relaxed_in": "r²SCAN", "starting_structure": "a calculated one from the Alexandria database"}, "ground_state": {"method": "r²SCAN", "program": "dft", "energy_above_hull_meV_per_atom": 39, "magnetic_order": "none"}, "notes_on_the_results": {"notes": ["Without the coupling, neither edge is a threefold level that lies clear of the other bands, so no split-off energy is given.", "The remaining notes are on the crystal's structure and ground state.", "Learned potentials relaxed some other structures of this formula and put them higher, and DFT didn't calculate them, so one may still be lower."]}, "run_times": {"this_property": ["r²SCAN+SOC single point with band energies (14 atoms, 36 k-points, with a search for the band edges over many further k-points): 26 s on 16 vCPUs (Intel Xeon)."]}}